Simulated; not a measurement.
{"series": "Core levels of the products of the adsorption of SiH2Cl2 on the metals, nitrides and oxides that meet in selective deposition", "what_changes": "the surface", "about": "These values are gathered from the members' own records, and the series may have further members that aren't given here. A pair of members is compared in the methods that have both. The methods disagree on it if two put it in opposite orders, each by more than any stated margin, and it's otherwise too close to tell if one is within that margin. Signs are counted likewise. A percentage is null where the mean size is within the margin. Agreement between methods doesn't show that they're right.", "quantities": [{"quantity": "Si 2p3/2 binding energy from the Fermi level, in eV", "methods_and_checks": ["Plane-wave PAW DFT in VASP 6.6.1, as the difference of total energies with and without a core hole, corrected on a surface for the hole's periodic images. Each functional takes the same structure, which r²SCAN+rVV10 in our DFT code relaxed, mostly from a learned potential's proposal. Each element's binding energies are tied to one measured line, so the functionals' agreement on their size shows little, and it's their changes between members that test them. The runs have a frozen core, and on our test molecules r²SCAN's 2p shifts of Al, Si, P and S were on average 6 to 7% larger than all-electron PySCF's, by up to 0.6 eV, and some metals' were off by as large a share or more. A small shift whose initial- and final-state parts nearly cancel can be off by a larger one. A member with unlike atoms of an element gives the sort that its note names. Unless the quantity names an element, that atom can be of another element from one member to the next, as the one that binds comes first. Outside metals each face has its own zero, its vacuum level, so a change of binding energy between faces includes that of their potentials, and spectra wouldn't show it as it stands. Members can differ in their site and coverage, and their own records have the known errors."], "members": [{"member": "bare Co(0001)", "note": "2p3/2 of Si in Cl2Si, bonded to 2 Cl, and to 2 Co of the surface; its sort is unchecked against measurements", "r²SCAN": 100.41, "RPBE": 100.4, "PBEsol": 100.47}, {"member": "bare Ru(0001)", "note": "2p3/2 of Si in Cl2Si, bonded to 2 Cl, and to 3 Ru of the surface; its sort is unchecked against measurements", "r²SCAN": 100.2, "RPBE": 100.2, "PBEsol": 100.27}, {"member": "Ru(0001), with a quarter layer of O in hcp hollows (2×2)", "note": "2p3/2 of Si in ClHSi, bonded to H and Cl, and to O and Ru of the surface; its sort is unchecked against measurements", "r²SCAN": 100.43, "RPBE": 100.43, "PBEsol": 100.46}, {"member": "bare Mo(110)", "note": "2p3/2 of Si in SiH2, bonded to 2 H, and to 3 Mo of the surface; its sort is unchecked against measurements", "r²SCAN": 98.99, "RPBE": 99.08, "PBEsol": 99.17}, {"member": "Mo(110), with half a layer of O in threefold hollows (2×1)", "note": "2p3/2 of Si in ClH2Si, bonded to 2 H and Cl, and to O of the surface; its sort is unchecked against measurements", "r²SCAN": 102.2, "RPBE": 102.12, "PBEsol": 102.03}, {"member": "bare W(110)", "note": "2p3/2 of Si in SiH2, bonded to 2 H, and to 4 W of the surface; its sort is unchecked against measurements", "r²SCAN": 99.34, "RPBE": 99.42, "PBEsol": 99.51}, {"member": "bare TiN(100)", "note": "2p3/2 of Si in ClH2Si, bonded to 2 H and Cl, and to Ti of the surface; its sort is unchecked against measurements", "r²SCAN": 100.2, "RPBE": 100.17, "PBEsol": 100.16}], "agreement": {"margin": 0.1, "all methods": {"on_each_member's_sign": {"agree": 7, "disagree": 0}, "on_each_pair's_order": {"agree": 19, "disagree": 0, "too_close_to_tell": 2}}, "RPBE against r²SCAN": {"on_each_member's_sign": {"agree": 7, "disagree": 0}, "on_each_pair's_order": {"agree": 19, "disagree": 0, "too_close_to_tell": 2}, "mean_difference": 0.00714, "mean_absolute_difference_as_percent_of_the_mean_size": 0.0, "mean_absolute_difference_in_changes_between_members_as_percent_of_their_mean_size": 6.2}, "PBEsol against r²SCAN": {"on_each_member's_sign": {"agree": 7, "disagree": 0}, "on_each_pair's_order": {"agree": 19, "disagree": 0, "too_close_to_tell": 2}, "mean_difference": 0.0429, "mean_absolute_difference_as_percent_of_the_mean_size": 0.1, "mean_absolute_difference_in_changes_between_members_as_percent_of_their_mean_size": 12.6}}}, {"quantity": "shift from free SiH2Cl2's Si bonded to 2 H and 2 Cl, in eV", "methods_and_checks": ["Plane-wave PAW DFT in VASP 6.6.1, as the difference of total energies with and without a core hole, corrected on a surface for the hole's periodic images. Each functional takes the same structure, which r²SCAN+rVV10 in our DFT code relaxed, mostly from a learned potential's proposal. Each element's binding energies are tied to one measured line, so the functionals' agreement on their size shows little, and it's their changes between members that test them. The runs have a frozen core, and on our test molecules r²SCAN's 2p shifts of Al, Si, P and S were on average 6 to 7% larger than all-electron PySCF's, by up to 0.6 eV, and some metals' were off by as large a share or more. A small shift whose initial- and final-state parts nearly cancel can be off by a larger one. A member with unlike atoms of an element gives the sort that its note names. Unless the quantity names an element, that atom can be of another element from one member to the next, as the one that binds comes first. Outside metals each face has its own zero, its vacuum level, so a change of binding energy between faces includes that of their potentials, and spectra wouldn't show it as it stands. Members can differ in their site and coverage, and their own records have the known errors."], "members": [{"member": "bare Co(0001)", "note": "2p3/2 of Si in Cl2Si, bonded to 2 Cl, and to 2 Co of the surface; counted from free SiH2Cl2's Si bonded to 2 H and 2 Cl; its sort is unchecked against measurements", "r²SCAN": -3.43, "RPBE": -3.5, "PBEsol": -3.16}, {"member": "bare Ru(0001)", "note": "2p3/2 of Si in Cl2Si, bonded to 2 Cl, and to 3 Ru of the surface; counted from free SiH2Cl2's Si bonded to 2 H and 2 Cl; its sort is unchecked against measurements", "r²SCAN": -3.6, "RPBE": -3.62, "PBEsol": -3.29}, {"member": "Ru(0001), with a quarter layer of O in hcp hollows (2×2)", "note": "2p3/2 of Si in ClHSi, bonded to H and Cl, and to O and Ru of the surface; counted from free SiH2Cl2's Si bonded to 2 H and 2 Cl; its sort is unchecked against measurements", "r²SCAN": -3.21, "RPBE": -3.24, "PBEsol": -2.98}, {"member": "bare Mo(110)", "note": "2p3/2 of Si in SiH2, bonded to 2 H, and to 3 Mo of the surface; counted from free SiH2Cl2's Si bonded to 2 H and 2 Cl; its sort is unchecked against measurements", "r²SCAN": -5.22, "RPBE": -5.16, "PBEsol": -4.83}, {"member": "Mo(110), with half a layer of O in threefold hollows (2×1)", "note": "2p3/2 of Si in ClH2Si, bonded to 2 H and Cl, and to O of the surface; counted from free SiH2Cl2's Si bonded to 2 H and 2 Cl; its sort is unchecked against measurements", "r²SCAN": -1.55, "RPBE": -1.67, "PBEsol": -1.56}, {"member": "bare W(110)", "note": "2p3/2 of Si in SiH2, bonded to 2 H, and to 4 W of the surface; counted from free SiH2Cl2's Si bonded to 2 H and 2 Cl; its sort is unchecked against measurements", "r²SCAN": -4.59, "RPBE": -4.59, "PBEsol": -4.31}, {"member": "bare TiN(100)", "note": "2p3/2 of Si in ClH2Si, bonded to 2 H and Cl, and to Ti of the surface; counted from free SiH2Cl2's Si bonded to 2 H and 2 Cl; its sort is unchecked against measurements", "r²SCAN": -5.94, "RPBE": -5.9, "PBEsol": -5.67}], "agreement": {"margin": 0.1, "all methods": {"on_each_member's_sign": {"agree": 7, "disagree": 0}, "on_each_pair's_order": {"agree": 21, "disagree": 0}}, "RPBE against r²SCAN": {"on_each_member's_sign": {"agree": 7, "disagree": 0}, "on_each_pair's_order": {"agree": 21, "disagree": 0}, "mean_difference": -0.02, "mean_absolute_difference_as_percent_of_the_mean_size": 1.2, "mean_absolute_difference_in_changes_between_members_as_percent_of_their_mean_size": 4.3}, "PBEsol against r²SCAN": {"on_each_member's_sign": {"agree": 7, "disagree": 0}, "on_each_pair's_order": {"agree": 21, "disagree": 0}, "mean_difference": 0.249, "mean_absolute_difference_as_percent_of_the_mean_size": 6.4, "mean_absolute_difference_in_changes_between_members_as_percent_of_their_mean_size": 7.5}}}, {"quantity": "Cl 2p3/2 binding energy from the Fermi level, in eV", "methods_and_checks": ["Plane-wave PAW DFT in VASP 6.6.1, as the difference of total energies with and without a core hole, corrected on a surface for the hole's periodic images. Each functional takes the same structure, which r²SCAN+rVV10 in our DFT code relaxed, mostly from a learned potential's proposal. Each element's binding energies are tied to one measured line, so the functionals' agreement on their size shows little, and it's their changes between members that test them. The runs have a frozen core, and on our test molecules r²SCAN's 2p shifts of Al, Si, P and S were on average 6 to 7% larger than all-electron PySCF's, by up to 0.6 eV, and some metals' were off by as large a share or more. A small shift whose initial- and final-state parts nearly cancel can be off by a larger one. A member with unlike atoms of an element gives the sort that its note names. Unless the quantity names an element, that atom can be of another element from one member to the next, as the one that binds comes first. Outside metals each face has its own zero, its vacuum level, so a change of binding energy between faces includes that of their potentials, and spectra wouldn't show it as it stands. Members can differ in their site and coverage, and their own records have the known errors."], "members": [{"member": "bare Co(0001)", "note": "2p3/2 of Cl in Cl2Si, bonded to Si; its sort is unchecked against measurements", "r²SCAN": 199.02, "RPBE": 199.02, "PBEsol": 198.98}, {"member": "bare Ru(0001)", "note": "2p3/2 of Cl in Cl2Si, bonded to Si, and to Ru of the surface; its sort is unchecked against measurements", "r²SCAN": 198.86, "RPBE": 198.88, "PBEsol": 198.87}, {"member": "Ru(0001), with a quarter layer of O in hcp hollows (2×2)", "note": "2p3/2 of Cl, bonded to 3 Ru of the surface; its sort is unchecked against measurements", "r²SCAN": 198.53, "RPBE": 198.61, "PBEsol": 198.68}, {"member": "bare Mo(110)", "note": "2p3/2 of Cl, bonded to 3 Mo of the surface; its sort is unchecked against measurements", "r²SCAN": 199.34, "RPBE": 199.38, "PBEsol": 199.42}, {"member": "Mo(110), with half a layer of O in threefold hollows (2×1)", "note": "2p3/2 of Cl, bonded to 3 Mo of the surface; its sort is unchecked against measurements", "r²SCAN": 199.08, "RPBE": 199.12, "PBEsol": 199.17}, {"member": "bare W(110)", "note": "2p3/2 of Cl, bonded to 3 W of the surface; its sort is unchecked against measurements", "r²SCAN": 199.65, "RPBE": 199.7, "PBEsol": 199.74}, {"member": "bare TiN(100)", "note": "2p3/2 of Cl, bonded to Ti of the surface; its sort is unchecked against measurements", "r²SCAN": 198.01, "RPBE": 197.98, "PBEsol": 197.97}], "agreement": {"margin": 0.1, "all methods": {"on_each_member's_sign": {"agree": 7, "disagree": 0}, "on_each_pair's_order": {"agree": 20, "disagree": 0, "too_close_to_tell": 1}}, "RPBE against r²SCAN": {"on_each_member's_sign": {"agree": 7, "disagree": 0}, "on_each_pair's_order": {"agree": 20, "disagree": 0, "too_close_to_tell": 1}, "mean_difference": 0.0286, "mean_absolute_difference_as_percent_of_the_mean_size": 0.0, "mean_absolute_difference_in_changes_between_members_as_percent_of_their_mean_size": 6.7}, "PBEsol against r²SCAN": {"on_each_member's_sign": {"agree": 7, "disagree": 0}, "on_each_pair's_order": {"agree": 20, "disagree": 0, "too_close_to_tell": 1}, "mean_difference": 0.0486, "mean_absolute_difference_as_percent_of_the_mean_size": 0.0, "mean_absolute_difference_in_changes_between_members_as_percent_of_their_mean_size": 13.5}}}, {"quantity": "shift from free SiH2Cl2's Cl bonded to Si, in eV", "methods_and_checks": ["Plane-wave PAW DFT in VASP 6.6.1, as the difference of total energies with and without a core hole, corrected on a surface for the hole's periodic images. Each functional takes the same structure, which r²SCAN+rVV10 in our DFT code relaxed, mostly from a learned potential's proposal. Each element's binding energies are tied to one measured line, so the functionals' agreement on their size shows little, and it's their changes between members that test them. The runs have a frozen core, and on our test molecules r²SCAN's 2p shifts of Al, Si, P and S were on average 6 to 7% larger than all-electron PySCF's, by up to 0.6 eV, and some metals' were off by as large a share or more. A small shift whose initial- and final-state parts nearly cancel can be off by a larger one. A member with unlike atoms of an element gives the sort that its note names. Unless the quantity names an element, that atom can be of another element from one member to the next, as the one that binds comes first. Outside metals each face has its own zero, its vacuum level, so a change of binding energy between faces includes that of their potentials, and spectra wouldn't show it as it stands. Members can differ in their site and coverage, and their own records have the known errors."], "members": [{"member": "bare Co(0001)", "note": "2p3/2 of Cl in Cl2Si, bonded to Si; counted from free SiH2Cl2's Cl bonded to Si; its sort is unchecked against measurements", "r²SCAN": -2.42, "RPBE": -2.58, "PBEsol": -2.37}, {"member": "bare Ru(0001)", "note": "2p3/2 of Cl in Cl2Si, bonded to Si, and to Ru of the surface; counted from free SiH2Cl2's Cl bonded to Si; its sort is unchecked against measurements", "r²SCAN": -2.54, "RPBE": -2.64, "PBEsol": -2.41}, {"member": "Ru(0001), with a quarter layer of O in hcp hollows (2×2)", "note": "2p3/2 of Cl, bonded to 3 Ru of the surface; counted from free SiH2Cl2's Cl bonded to Si; its sort is unchecked against measurements", "r²SCAN": -2.72, "RPBE": -2.75, "PBEsol": -2.47}, {"member": "bare Mo(110)", "note": "2p3/2 of Cl, bonded to 3 Mo of the surface; counted from free SiH2Cl2's Cl bonded to Si; its sort is unchecked against measurements", "r²SCAN": -2.49, "RPBE": -2.56, "PBEsol": -2.3}, {"member": "Mo(110), with half a layer of O in threefold hollows (2×1)", "note": "2p3/2 of Cl, bonded to 3 Mo of the surface; counted from free SiH2Cl2's Cl bonded to Si; its sort is unchecked against measurements", "r²SCAN": -2.28, "RPBE": -2.36, "PBEsol": -2.13}, {"member": "bare W(110)", "note": "2p3/2 of Cl, bonded to 3 W of the surface; counted from free SiH2Cl2's Cl bonded to Si; its sort is unchecked against measurements", "r²SCAN": -1.89, "RPBE": -2.0, "PBEsol": -1.8}, {"member": "bare TiN(100)", "note": "2p3/2 of Cl, bonded to Ti of the surface; counted from free SiH2Cl2's Cl bonded to Si; its sort is unchecked against measurements", "r²SCAN": -5.73, "RPBE": -5.77, "PBEsol": -5.58}], "agreement": {"margin": 0.1, "all methods": {"on_each_member's_sign": {"agree": 7, "disagree": 0}, "on_each_pair's_order": {"agree": 16, "disagree": 0, "too_close_to_tell": 5}}, "RPBE against r²SCAN": {"on_each_member's_sign": {"agree": 7, "disagree": 0}, "on_each_pair's_order": {"agree": 18, "disagree": 0, "too_close_to_tell": 3}, "mean_difference": -0.0843, "mean_absolute_difference_as_percent_of_the_mean_size": 2.9, "mean_absolute_difference_in_changes_between_members_as_percent_of_their_mean_size": 4.5}, "PBEsol against r²SCAN": {"on_each_member's_sign": {"agree": 7, "disagree": 0}, "on_each_pair's_order": {"agree": 16, "disagree": 0, "too_close_to_tell": 5}, "mean_difference": 0.144, "mean_absolute_difference_as_percent_of_the_mean_size": 5.0, "mean_absolute_difference_in_changes_between_members_as_percent_of_their_mean_size": 6.5}}}, {"quantity": "shift from the substrate's own line, of a surface atom that the species has changed, in eV", "methods_and_checks": ["Plane-wave PAW DFT in VASP 6.6.1, as the difference of total energies with and without a core hole, corrected on a surface for the hole's periodic images. Each functional takes the same structure, which r²SCAN+rVV10 in our DFT code relaxed, mostly from a learned potential's proposal. Each element's binding energies are tied to one measured line, so the functionals' agreement on their size shows little, and it's their changes between members that test them. The runs have a frozen core, and on our test molecules r²SCAN's 2p shifts of Al, Si, P and S were on average 6 to 7% larger than all-electron PySCF's, by up to 0.6 eV, and some metals' were off by as large a share or more. A small shift whose initial- and final-state parts nearly cancel can be off by a larger one. A member with unlike atoms of an element gives the sort that its note names. Unless the quantity names an element, that atom can be of another element from one member to the next, as the one that binds comes first. Outside metals each face has its own zero, its vacuum level, so a change of binding energy between faces includes that of their potentials, and spectra wouldn't show it as it stands. Members can differ in their site and coverage, and their own records have the known errors."], "members": [{"member": "bare Co(0001)", "note": "2p3/2 of surface Co bonded to H and 9 Co, and to Si of the species; its own record has a doubt; its sort is unchecked against measurements", "r²SCAN": 0.05, "RPBE": 0.04, "PBEsol": 0.01}, {"member": "bare Ru(0001)", "note": "3d5/2 of surface Ru bonded to H and 9 Ru, and to Si of the species; its sort is unchecked against measurements", "r²SCAN": -0.35, "RPBE": -0.34, "PBEsol": -0.36}, {"member": "Ru(0001), with a quarter layer of O in hcp hollows (2×2)", "note": "3d5/2 of surface Ru bonded to H and 9 Ru, and to Si of the species; its sort is unchecked against measurements", "r²SCAN": -0.24, "RPBE": -0.24, "PBEsol": -0.27}, {"member": "bare Mo(110)", "note": "3d5/2 of surface Mo bonded to 10 Mo, and to Si of the species; its sort is unchecked against measurements", "r²SCAN": -0.33, "RPBE": -0.33, "PBEsol": -0.34}, {"member": "Mo(110), with half a layer of O in threefold hollows (2×1)", "note": "3d5/2 of surface Mo bonded to O and 10 Mo, and to Cl of the species; its sort is unchecked against measurements", "r²SCAN": 0.21, "RPBE": 0.16, "PBEsol": 0.16}, {"member": "bare W(110)", "note": "4f7/2 of surface W bonded to H and 10 W, and to Si of the species; its sort is unchecked against measurements", "r²SCAN": -0.29, "RPBE": -0.28, "PBEsol": -0.28}, {"member": "bare TiN(100)", "note": "2p3/2 of surface Ti bonded to 5 N, and to Cl of the species; its sort is unchecked against measurements", "r²SCAN": 0.24, "RPBE": 0.2, "PBEsol": 0.19}], "agreement": {"margin": 0.1, "all methods": {"on_each_member's_sign": {"agree": 6, "disagree": 0, "too_close_to_tell": 1}, "on_each_pair's_order": {"agree": 14, "disagree": 0, "too_close_to_tell": 7}}, "RPBE against r²SCAN": {"on_each_member's_sign": {"agree": 6, "disagree": 0, "too_close_to_tell": 1}, "on_each_pair's_order": {"agree": 14, "disagree": 0, "too_close_to_tell": 7}, "mean_difference": -0.0114, "mean_absolute_difference_as_percent_of_the_mean_size": 7.0, "mean_absolute_difference_in_changes_between_members_as_percent_of_their_mean_size": 9.1}, "PBEsol against r²SCAN": {"on_each_member's_sign": {"agree": 6, "disagree": 0, "too_close_to_tell": 1}, "on_each_pair's_order": {"agree": 14, "disagree": 0, "too_close_to_tell": 7}, "mean_difference": -0.0257, "mean_absolute_difference_as_percent_of_the_mean_size": 11.7, "mean_absolute_difference_in_changes_between_members_as_percent_of_their_mean_size": 9.1}}}]}